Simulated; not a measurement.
{"formula": "MnCo2PtN", "space_group": "P4/mmm", "property": "electric field gradients and quadrupole couplings", "method": {"name": "r²SCAN", "program": "dft", "known_error": "In our tests on 74 crystals, none a known magnet or with a U, 83 quadrupole couplings lay typically 10% from the measured ones, but small ones can be far off, and in four salts with nearly degenerate d orbitals Fe's Mössbauer splittings were mostly 1.6 to 3 times too large."}, "notes": ["The gradients are for atoms at rest. Vzz is the tensor's principal value of largest size. A coupling is the size of eQVzz/h, for the isotope's tabulated quadrupole moment Q (Stone, IAEA, INDC(NDS)-0833, 2021).", "Spin–orbit coupling is left out, which can move the gradients at and beside Pt. In our tests it moved some heavy elements' by next to nothing, and Bi's in Bi₂Se₃ by over half.", "The gradients are those of the magnetic state, whose order, uneven filling of the orbitals or slight distortion can give a site a gradient or an asymmetry that the structure's symmetry forbids. Where it makes a site's atoms differ, the largest is given. An NQR line leaves out the hyperfine field of that order, which would split it.", "The remaining notes are on the crystal's structure and ground state.", "r²SCAN can give a metal moments that are too large, or that the real one lacks, and can choose the wrong order."], "caution": "Some of these results are doubtful; see the notes after them.", "values": {"sites": {"Mn": {"Vzz_1e21_V_per_m2": -2.39, "asymmetry": 0.0, "isotope": "55Mn", "quadrupole_coupling_size_MHz": 19.0, "highest_NQR_line_MHz": 5.71}, "Co": {"Vzz_1e21_V_per_m2": -1.74, "asymmetry": 0.68, "Vzz_axis": "along c", "isotope": "59Co", "quadrupole_coupling_size_MHz": 17.7, "highest_NQR_line_MHz": 3.61}, "Pt": {"Vzz_1e21_V_per_m2": null}, "N": {"Vzz_1e21_V_per_m2": 0.0}}}, "structure": {"cell": {"a": 3.777, "c": 3.978}, "sites": [["Mn", "1a", 0, 0, 0], ["Co", "2e", 0, 0.5, 0.5], ["Pt", "1c", 0.5, 0.5, 0], ["N", "1b", 0, 0, 0.5]], "relaxed_in": "r²SCAN", "starting_structure": "a calculated one from the Alexandria database"}, "ground_state": {"method": "r²SCAN", "program": "dft", "energy_above_hull_meV_per_atom": 40, "magnetic_order": "ferromagnetic"}, "notes_on_the_results": {"notes": ["In 10²¹ V/m², Vzz comes out as −0.01 (asymmetry 0.00) at Pt. That isn't given as a value, since it's what is left of large parts that cancel, on which our codes have disagreed.", "By Löwdin's projections, Co's d orbitals hold 7.66 electrons, and dxy + dx²−y² − (dxz + dyz)/2 − dz² is −0.23, with z along the axis of Vzz. These counts move charge from anions to cations, so they compare only between sites with like neighbours, and to about 0.03 electron. A positive imbalance makes Vzz more positive, but uneven p orbitals, which aren't counted, often outweigh it.", "At N, Vzz is under 0.005 in size, and is counted as zero.", "At Mn, a coarser mesh of k-points may change the gradient by up to a quarter, or by 0.04 × 10²¹ V/m² where it is small."]}, "run_times": {"this_property": ["r²SCAN single point with electric field gradients (5 atoms, 6,750 k-points, spin-polarised): 26 s on 16 vCPUs (AMD EPYC).", "r²SCAN single point with electric field gradients (5 atoms, 3,168 k-points, spin-polarised): 67 s on 4 vCPUs (AMD EPYC).", "r²SCAN single point (5 atoms, 1,458 k-points, spin-polarised): 52 s on 4 vCPUs (AMD EPYC).", "Together these used 15 vCPU-minutes."]}}